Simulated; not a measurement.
{"series": "Core levels of the products of the adsorption of XeF2 on the bare (100) faces of group IV", "what_changes": "the crystal", "about": "These values are gathered from the members' own records, and the series may have further members that aren't given here. A pair of members is compared in the methods that have both. The methods disagree on it if two put it in opposite orders, each by more than any stated margin, and it's otherwise too close to tell if one is within that margin. Signs are counted likewise. A percentage is null where the mean size is within the margin. Agreement between methods doesn't show that they're right.", "quantities": [{"quantity": "F 1s binding energy from the clean face's vacuum level, in eV", "methods_and_checks": ["Plane-wave PAW DFT in VASP 6.6.1, as the difference of total energies with and without a core hole, corrected on a surface for the hole's periodic images. Each functional takes the same structure, which r²SCAN+rVV10 in our DFT code relaxed, mostly from a learned potential's proposal. Each element's binding energies are tied to one measured line, so the functionals' agreement on their size shows little, and it's their changes between members that test them. The runs have a frozen core, and on our test molecules r²SCAN's 2p shifts of Al, Si, P and S were on average 6 to 7% larger than all-electron PySCF's, by up to 0.6 eV, and some metals' were off by as large a share or more. A small shift whose initial- and final-state parts nearly cancel can be off by a larger one. A member with unlike atoms of an element gives the sort that its note names. Unless the quantity names an element, that atom can be of another element from one member to the next, as the one that binds comes first. Outside metals each face has its own zero, its vacuum level, so a change of binding energy between faces includes that of their potentials, and spectra wouldn't show it as it stands. Members can differ in their site and coverage, and their own records have the known errors."], "members": [{"member": "bare Si(100), with buckled dimers (p(2×2))", "note": "1s of F, bonded to Si of the surface; its sort is unchecked against measurements", "r²SCAN": 690.45, "HSE06": 690.32, "PBEsol": 690.37}, {"member": "bare Si₀.₅Ge₀.₅(100), with buckled dimers (p(2×2))", "note": "1s of F, bonded to Si of the surface; the mean of 1 at 690.06 and 1 at 690.39 in r²SCAN; its sort is unchecked against measurements", "r²SCAN": 690.23, "HSE06": 690.1, "PBEsol": 690.15}, {"member": "bare Ge(100), with buckled dimers (p(2×2))", "note": "1s of F, bonded to Ge of the surface; the mean of 1 at 688.48 and 1 at 688.93 in r²SCAN; its own record has a doubt; its sort is unchecked against measurements", "r²SCAN": 688.7, "HSE06": 688.59, "PBEsol": 688.69}], "agreement": {"margin": 0.1, "all methods": {"on_each_member's_sign": {"agree": 3, "disagree": 0}, "on_each_pair's_order": {"agree": 3, "disagree": 0}}, "HSE06 against r²SCAN": {"on_each_member's_sign": {"agree": 3, "disagree": 0}, "on_each_pair's_order": {"agree": 3, "disagree": 0}, "mean_difference": -0.123, "mean_absolute_difference_as_percent_of_the_mean_size": 0.0, "mean_absolute_difference_in_changes_between_members_as_percent_of_their_mean_size": 1.1}, "PBEsol against r²SCAN": {"on_each_member's_sign": {"agree": 3, "disagree": 0}, "on_each_pair's_order": {"agree": 3, "disagree": 0}, "mean_difference": -0.0567, "mean_absolute_difference_as_percent_of_the_mean_size": 0.0, "mean_absolute_difference_in_changes_between_members_as_percent_of_their_mean_size": 4.0}}}, {"quantity": "shift from free XeF2's F bonded to Xe, in eV", "methods_and_checks": ["Plane-wave PAW DFT in VASP 6.6.1, as the difference of total energies with and without a core hole, corrected on a surface for the hole's periodic images. Each functional takes the same structure, which r²SCAN+rVV10 in our DFT code relaxed, mostly from a learned potential's proposal. Each element's binding energies are tied to one measured line, so the functionals' agreement on their size shows little, and it's their changes between members that test them. The runs have a frozen core, and on our test molecules r²SCAN's 2p shifts of Al, Si, P and S were on average 6 to 7% larger than all-electron PySCF's, by up to 0.6 eV, and some metals' were off by as large a share or more. A small shift whose initial- and final-state parts nearly cancel can be off by a larger one. A member with unlike atoms of an element gives the sort that its note names. Unless the quantity names an element, that atom can be of another element from one member to the next, as the one that binds comes first. Outside metals each face has its own zero, its vacuum level, so a change of binding energy between faces includes that of their potentials, and spectra wouldn't show it as it stands. Members can differ in their site and coverage, and their own records have the known errors."], "members": [{"member": "bare Si(100), with buckled dimers (p(2×2))", "note": "1s of F, bonded to Si of the surface; counted from free XeF2's F bonded to Xe; its sort is unchecked against measurements", "r²SCAN": -0.9, "HSE06": -0.9, "PBEsol": -1.09}, {"member": "bare Si₀.₅Ge₀.₅(100), with buckled dimers (p(2×2))", "note": "1s of F, bonded to Si of the surface; the mean of 1 at -1.28 and 1 at -0.95 in r²SCAN; counted from free XeF2's F bonded to Xe; its sort is unchecked against measurements", "r²SCAN": -1.12, "HSE06": -1.12, "PBEsol": -1.31}, {"member": "bare Ge(100), with buckled dimers (p(2×2))", "note": "1s of F, bonded to Ge of the surface; the mean of 1 at -2.87 and 1 at -2.42 in r²SCAN; counted from free XeF2's F bonded to Xe; its own record has a doubt; its sort is unchecked against measurements", "r²SCAN": -2.64, "HSE06": -2.62, "PBEsol": -2.77}], "agreement": {"margin": 0.1, "all methods": {"on_each_member's_sign": {"agree": 3, "disagree": 0}, "on_each_pair's_order": {"agree": 3, "disagree": 0}}, "HSE06 against r²SCAN": {"on_each_member's_sign": {"agree": 3, "disagree": 0}, "on_each_pair's_order": {"agree": 3, "disagree": 0}, "mean_difference": 0.00667, "mean_absolute_difference_as_percent_of_the_mean_size": 0.4, "mean_absolute_difference_in_changes_between_members_as_percent_of_their_mean_size": 1.1}, "PBEsol against r²SCAN": {"on_each_member's_sign": {"agree": 3, "disagree": 0}, "on_each_pair's_order": {"agree": 3, "disagree": 0}, "mean_difference": -0.17, "mean_absolute_difference_as_percent_of_the_mean_size": 10.9, "mean_absolute_difference_in_changes_between_members_as_percent_of_their_mean_size": 3.4}}}, {"quantity": "Xe 3d5/2 binding energy from the clean face's vacuum level, in eV", "methods_and_checks": ["Plane-wave PAW DFT in VASP 6.6.1, as the difference of total energies with and without a core hole, corrected on a surface for the hole's periodic images. Each functional takes the same structure, which r²SCAN+rVV10 in our DFT code relaxed, mostly from a learned potential's proposal. Each element's binding energies are tied to one measured line, so the functionals' agreement on their size shows little, and it's their changes between members that test them. The runs have a frozen core, and on our test molecules r²SCAN's 2p shifts of Al, Si, P and S were on average 6 to 7% larger than all-electron PySCF's, by up to 0.6 eV, and some metals' were off by as large a share or more. A small shift whose initial- and final-state parts nearly cancel can be off by a larger one. A member with unlike atoms of an element gives the sort that its note names. Unless the quantity names an element, that atom can be of another element from one member to the next, as the one that binds comes first. Outside metals each face has its own zero, its vacuum level, so a change of binding energy between faces includes that of their potentials, and spectra wouldn't show it as it stands. Members can differ in their site and coverage, and their own records have the known errors."], "members": [{"member": "bare Si(100), with buckled dimers (p(2×2))", "note": "3d5/2 of Xe (which has no bond to the surface); its sort is unchecked against measurements", "r²SCAN": 675.37, "HSE06": 675.35, "PBEsol": 675.27}, {"member": "bare Si₀.₅Ge₀.₅(100), with buckled dimers (p(2×2))", "note": "3d5/2 of Xe (which has no bond to the surface); its sort is unchecked against measurements", "r²SCAN": 675.27, "HSE06": 675.26, "PBEsol": 675.15}, {"member": "bare Ge(100), with buckled dimers (p(2×2))", "note": "3d5/2 of Xe (which has no bond to the surface); its own record has a doubt; its sort is unchecked against measurements", "r²SCAN": 675.16, "HSE06": 675.17, "PBEsol": 675.07}], "agreement": {"margin": 0.1, "all methods": {"on_each_member's_sign": {"agree": 3, "disagree": 0}, "on_each_pair's_order": {"agree": 1, "disagree": 0, "too_close_to_tell": 2}}, "HSE06 against r²SCAN": {"on_each_member's_sign": {"agree": 3, "disagree": 0}, "on_each_pair's_order": {"agree": 1, "disagree": 0, "too_close_to_tell": 2}, "mean_difference": -0.00667, "mean_absolute_difference_as_percent_of_the_mean_size": 0.0, "mean_absolute_difference_in_changes_between_members_as_percent_of_their_mean_size": 14.3}, "PBEsol against r²SCAN": {"on_each_member's_sign": {"agree": 3, "disagree": 0}, "on_each_pair's_order": {"agree": 1, "disagree": 0, "too_close_to_tell": 2}, "mean_difference": -0.103, "mean_absolute_difference_as_percent_of_the_mean_size": 0.0, "mean_absolute_difference_in_changes_between_members_as_percent_of_their_mean_size": 14.3}}}, {"quantity": "shift from free XeF2's Xe bonded to 2 F, in eV", "methods_and_checks": ["Plane-wave PAW DFT in VASP 6.6.1, as the difference of total energies with and without a core hole, corrected on a surface for the hole's periodic images. Each functional takes the same structure, which r²SCAN+rVV10 in our DFT code relaxed, mostly from a learned potential's proposal. Each element's binding energies are tied to one measured line, so the functionals' agreement on their size shows little, and it's their changes between members that test them. The runs have a frozen core, and on our test molecules r²SCAN's 2p shifts of Al, Si, P and S were on average 6 to 7% larger than all-electron PySCF's, by up to 0.6 eV, and some metals' were off by as large a share or more. A small shift whose initial- and final-state parts nearly cancel can be off by a larger one. A member with unlike atoms of an element gives the sort that its note names. Unless the quantity names an element, that atom can be of another element from one member to the next, as the one that binds comes first. Outside metals each face has its own zero, its vacuum level, so a change of binding energy between faces includes that of their potentials, and spectra wouldn't show it as it stands. Members can differ in their site and coverage, and their own records have the known errors."], "members": [{"member": "bare Si(100), with buckled dimers (p(2×2))", "note": "3d5/2 of Xe (which has no bond to the surface); counted from free XeF2's Xe bonded to 2 F; its sort is unchecked against measurements", "r²SCAN": -4.25, "HSE06": -4.48, "PBEsol": -4.21}, {"member": "bare Si₀.₅Ge₀.₅(100), with buckled dimers (p(2×2))", "note": "3d5/2 of Xe (which has no bond to the surface); counted from free XeF2's Xe bonded to 2 F; its sort is unchecked against measurements", "r²SCAN": -4.35, "HSE06": -4.57, "PBEsol": -4.33}, {"member": "bare Ge(100), with buckled dimers (p(2×2))", "note": "3d5/2 of Xe (which has no bond to the surface); counted from free XeF2's Xe bonded to 2 F; its own record has a doubt; its sort is unchecked against measurements", "r²SCAN": -4.45, "HSE06": -4.67, "PBEsol": -4.41}], "agreement": {"margin": 0.1, "all methods": {"on_each_member's_sign": {"agree": 3, "disagree": 0}, "on_each_pair's_order": {"agree": 1, "disagree": 0, "too_close_to_tell": 2}}, "HSE06 against r²SCAN": {"on_each_member's_sign": {"agree": 3, "disagree": 0}, "on_each_pair's_order": {"agree": 1, "disagree": 0, "too_close_to_tell": 2}, "mean_difference": -0.223, "mean_absolute_difference_as_percent_of_the_mean_size": 5.1, "mean_absolute_difference_in_changes_between_members_as_percent_of_their_mean_size": 5.0}, "PBEsol against r²SCAN": {"on_each_member's_sign": {"agree": 3, "disagree": 0}, "on_each_pair's_order": {"agree": 1, "disagree": 0, "too_close_to_tell": 2}, "mean_difference": 0.0333, "mean_absolute_difference_as_percent_of_the_mean_size": 0.8, "mean_absolute_difference_in_changes_between_members_as_percent_of_their_mean_size": 10.0}}}, {"quantity": "shift from the substrate's own line, of a surface atom that the species has changed, in eV", "methods_and_checks": ["Plane-wave PAW DFT in VASP 6.6.1, as the difference of total energies with and without a core hole, corrected on a surface for the hole's periodic images. Each functional takes the same structure, which r²SCAN+rVV10 in our DFT code relaxed, mostly from a learned potential's proposal. Each element's binding energies are tied to one measured line, so the functionals' agreement on their size shows little, and it's their changes between members that test them. The runs have a frozen core, and on our test molecules r²SCAN's 2p shifts of Al, Si, P and S were on average 6 to 7% larger than all-electron PySCF's, by up to 0.6 eV, and some metals' were off by as large a share or more. A small shift whose initial- and final-state parts nearly cancel can be off by a larger one. A member with unlike atoms of an element gives the sort that its note names. Unless the quantity names an element, that atom can be of another element from one member to the next, as the one that binds comes first. Outside metals each face has its own zero, its vacuum level, so a change of binding energy between faces includes that of their potentials, and spectra wouldn't show it as it stands. Members can differ in their site and coverage, and their own records have the known errors."], "members": [{"member": "bare Si(100), with buckled dimers (p(2×2))", "note": "2p3/2 of surface Si bonded to 3 Si, and to F of the species; its sort is unchecked against measurements", "r²SCAN": 1.02, "HSE06": 1.03, "PBEsol": 0.92}, {"member": "bare Si₀.₅Ge₀.₅(100), with buckled dimers (p(2×2))", "note": "2p3/2 of surface Si bonded to Si and 2 Ge, and to F of the species; its sort is unchecked against measurements", "r²SCAN": 0.77, "HSE06": 0.78, "PBEsol": 0.7}, {"member": "bare Ge(100), with buckled dimers (p(2×2))", "note": "3d5/2 of surface Ge bonded to 3 Ge, and to F of the species; the mean of 1 at 0.28 and 1 at 0.71 in r²SCAN; its own record has a doubt; its sort is unchecked against measurements", "r²SCAN": 0.49, "HSE06": 0.53, "PBEsol": 0.43}], "agreement": {"margin": 0.1, "all methods": {"on_each_member's_sign": {"agree": 3, "disagree": 0}, "on_each_pair's_order": {"agree": 3, "disagree": 0}}, "HSE06 against r²SCAN": {"on_each_member's_sign": {"agree": 3, "disagree": 0}, "on_each_pair's_order": {"agree": 3, "disagree": 0}, "mean_difference": 0.02, "mean_absolute_difference_as_percent_of_the_mean_size": 2.6, "mean_absolute_difference_in_changes_between_members_as_percent_of_their_mean_size": 5.7}, "PBEsol against r²SCAN": {"on_each_member's_sign": {"agree": 3, "disagree": 0}, "on_each_pair's_order": {"agree": 3, "disagree": 0}, "mean_difference": -0.0767, "mean_absolute_difference_as_percent_of_the_mean_size": 10.1, "mean_absolute_difference_in_changes_between_members_as_percent_of_their_mean_size": 7.5}}}]}